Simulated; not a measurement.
{"fragment": "CH3CH(CH3)OH", "formula": "C3H8O", "covered_by": "(MeCp)*, 3 in the cell, or 1.9 a nm²", "abbreviations": {"MeCp": "methylcyclopentadienyl, C6H7"}, "face": "Ru(0001)", "about": "Part of a network of reactions for the thermal atomic layer deposition of Ru on itself. The slab was cut from the crystal at rev-vdW-DF2's lattice (a = 2.711, c = 4.276 Å), and is 6.4 Å thick, with its lowest 50% of atoms held. In rev-vdW-DF2's tests of this slab with Cl, CO and an adatom, a finer k-mesh than the energies' moved an energy of adsorption by up to 0.01 eV (0.5%), a wider cell (where the site was the same) by 0.01 eV (0.6%), and more held layers by 0.07 eV (3.3%), where the percentages are of those energies' mean size.", "method": "Plane-wave PAW DFT in our DFT code. rev-vdW-DF2 made the structures and vibrations, from starts that learned potentials proposed, and r²SCAN+rVV10, optB88-vdW and RPBE are single points on those structures. optB88-vdW is close kin to rev-vdW-DF2, so their agreement shows little. RPBE has no dispersion, so it binds large fragments too weakly, to the slab and to each other. A star marks what is adsorbed. Energies are electronic, with no zero-point energy unless they say so. PET-MAD ran with D3 dispersion. The slab is Ru100, with its lowest 50 atoms held, in a cell of 1.59 nm² by 25 Å, with a dipole correction. Its k-mesh is 2×2 shifted for structures and 3×3 shifted for energies, which are extrapolated from a Gaussian smearing of 0.2 eV. Each energy had a search for lower electronic states. rev-vdW-DF2's also tested for a magnet, and the other methods have spin only where it found one. In a bond or a structure the slab's atoms are marked (s) and the layer's (l), and z is from the slab's highest atom under the layer alone. Atoms count as bonded within 1.22 times the sum of their covalent radii plus 0.1 Å, and hollows of different stacking aren't told apart. Wavenumbers are with the slab held still, so by the reduced mass the stretch of a bond to one of its atoms is too low, by up to about half where that atom is much the lighter. The layer is held still too, so the stretch of a heavy atom's bond to one of its light atoms can be several times too low. The layer's copies are spectators, and whatever the equation names is added to them. Every structure has that same count, which stay whole on the slab but are arranged anew, and its energy is taken against the layer alone, as its own search arranged it, which needn't be the lowest way. What is added can squeeze the spectators into the rest of a small cell, which can cost more than on a wide face at this coverage. Only a metal atom that is added, bare or in a complex, may bond to spectators, and not if one of its ligands is their like. Any other bond to one counts as another species, and so as another step. Whether such a layer would form, or last at a process's temperature, isn't tested here.", "the_layer_alone_in_rev-vdW-DF2": {"copies_by_their_bonds": {"C to 1 Ru (×5)": 2, "C to 1 Ru (×4); C to 2 Ru": 1}}, "known_errors": ["Against 9 binding energies of H, O and small molecules on Ru, Rh and Ir, derived from measurements, the mean absolute error was 0.33 eV (29% of the mean size) in rev-vdW-DF2, 0.49 (43%) in r²SCAN+rVV10, 0.33 (29%) in optB88-vdW and 0.29 (25%) in RPBE. In rev-vdW-DF2, all of them were too strong. RPBE's error is mostly that of NH₃ and two alkanes, which it binds too weakly or not at all. In rev-vdW-DF2, 7 differences between them of over 0.2 eV (0.61 on average) were 25% off, and 100% had the right sign. So rev-vdW-DF2 missed our pass mark (0.2 eV and 25%, with differences under 50% off and 85% right in sign). Trends between faces are barely tested. No measured case had a halogen, a precursor or a large ligand, or was on Mo or a compound.", "That check is of clean faces. Among spectators only two values were checked, water's binding among O on Ru and CO's barrier to burning among O on Rh (with 0.44 of a layer, against the measured 0.5), and the mean absolute error was 0.18 eV (20% of the mean size) in rev-vdW-DF2, 0.33 (37%) in r²SCAN+rVV10, 0.18 (21%) in optB88-vdW and 0.27 (30%) in RPBE. These are too few for a pass.", "A lower arrangement may exist. A fragment that is no step's reactant has seldom had such a start.", "Of 161 random states and tops on covered faces, a search twice as long from another seed found one lower by over 0.1 eV for 29 (18%), by 1.12 eV at most, and only a higher one for 25. It found one for 1 of the 2 that had none.", "In 14 random cases with no spin in the narrower cells, VASP's r²SCAN+rVV10 gave the saddles' heights over their two ends within 0.008 eV of this program's on average (1.0% of their mean size), and 0.04 eV at worst."], "search": "The learned potential PET-MAD relaxed 73 starts, and then 32 changes to the lowest. Another learned potential relaxed the lowest again. DFT relaxed 4 of the proposed structures.", "reaction": "CH3CH(CH3)OH(g) → CH3CH(CH3)OH*", "its_energy_eV": {"covered": {"rev-vdW-DF2": -0.8, "r²SCAN+rVV10": -0.96, "optB88-vdW": -0.91, "RPBE": 0.2, "range": "1.16 eV, 162% of their mean size (0.16 eV without RPBE)", "signs": "differ, but only by RPBE's"}, "clean": {"rev-vdW-DF2": -0.91, "r²SCAN+rVV10": -1.1, "optB88-vdW": -0.97, "RPBE": -0.02}}, "rise_from_the_clean_face_eV": {"rev-vdW-DF2": 0.11, "r²SCAN+rVV10": 0.15, "optB88-vdW": 0.05, "RPBE": 0.22, "range": "0.17 eV, 128% of their mean size (0.10 eV without RPBE)", "signs": "agree"}, "in_rev-vdW-DF2": {"bonded": "O to 1 Ru", "bonded_on_the_clean_face": "O to 1 Ru", "bonds_to_the_slab_Å": {"O11–Ru(s)": [2.38]}, "own_bonds_Å": {"C1–C5": 1.52, "C5–C7": 1.51, "C5–O11": 1.46}, "bader_charge_e": -0.04, "bader_charges_e": {"C1": 0.02, "C5": 0.44, "C7": 0.02, "O11": -1.06}, "work_function_eV": {"the_layer_alone": 3.84, "with_it": 3.56}, "wavenumbers_cm-1": "45 62 95 107 122 181 227 273 363 415 486 533 791 894 904 923 1058 1089 1143 1209 1299 1329 1352 1363 1414 1423 1436 1446 2737 2877 2931 2969 2996 3006 3011 3258", "to_the_nearest_spectators_Å": ["O11–H(l) 2.12", "H4–H(l) 2.28", "H9–H(l) 2.74"], "structure_Å": "C1 0.00 0.00 4.22; H2 0.37 0.78 4.90; H3 -0.68 -0.66 4.77; H4 0.86 -0.60 3.88; C5 -0.72 0.62 3.03; H6 -1.10 -0.18 2.35; C7 -1.88 1.52 3.42; H8 -2.34 1.95 2.52; H9 -2.64 0.94 3.96; H10 -1.53 2.34 4.06; O11 0.22 1.44 2.27; H12 1.01 0.88 2.04; Ru(s) 0.01 1.75 -0.08; H(l) 0.57 3.51 2.48; H(l) 0.43 -2.41 2.56; H(l) -4.71 0.22 2.32"}, "notes": ["Some of the clean face's values are from a cell of another width."], "run_times": ["a search for a fragment's layers with the learned potential PET-MAD (217 atoms): 6,153 s on 16 vCPUs (AMD EPYC).", "anneals by molecular dynamics, and relaxations with a learned potential, and not DFT (139 atoms): 61 s on one shared H100.", "relaxations with a learned potential, and not DFT, 2 runs (139 to 151 atoms): 2 s each on one shared H100.", "rev-vdW-DF2 relaxation of a slab in our DFT code, 8 runs (139 to 151 atoms): 289 to 895 s each on 16 vCPUs (AMD EPYC, Intel Xeon).", "rev-vdW-DF2 single point on a slab in our DFT code, with a search for lower electronic states, 3 runs (139 to 151 atoms): 61 to 1,948 s each on 16 vCPUs (AMD EPYC, Intel Xeon).", "a search for a fragment's poses with the learned potential PET-MAD (112 atoms): 652 s on 16 vCPUs (Intel Xeon).", "a search for a fragment's poses among spectators with the learned potential PET-MAD (151 atoms): 893 s on 16 vCPUs (Intel Xeon).", "r²SCAN+rVV10 single point on a slab in our DFT code, with a search for lower electronic states, 2 runs (139 to 151 atoms): 349 to 630 s each on 16 vCPUs (AMD EPYC).", "optB88-vdW single point on a slab in our DFT code, with a search for lower electronic states, 2 runs (139 to 151 atoms): 117 to 125 s each on 16 vCPUs (AMD EPYC).", "RPBE single point on a slab in our DFT code, with a search for lower electronic states, 2 runs (139 to 151 atoms): 131 to 271 s each on 16 vCPUs (AMD EPYC, Intel Xeon).", "rev-vdW-DF2 force constants of an adsorbate by finite differences in our DFT code, 2 runs (151 atoms): 1,921 to 3,036 s each on 16 vCPUs (Intel Xeon)."]}